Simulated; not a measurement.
{"formula": "PuCl4", "space_group": "Cmmm", "property": "magnetic ground state among collinear orders", "method": {"name": "r²SCAN+rVV10", "program": "dft", "known_error": "On compounds of Ce, Yb and the actinides in our tests, it told rightly whether a magnet has a net moment or is an antiferromagnet in 29 of 41, and gave moments to 30 of 43 that have no magnetic order."}, "notes": ["The moments are spins alone, and a site's is that within a sphere whose radius is about 0.4 of its atom's shortest bond.", "A label such as Cl1 counts that element's sites, in the structure's order.", "The values with spin–orbit coupling rest on a further run, with no atom moved and the spins started along c. All the others leave it out. A small change in an actinide's spin doesn't show that the coupling matters little.", "A partly filled 5f shell has several states in r²SCAN, and a calculation can end in one that is up to 0.1 eV per atom above the lowest, with another gap and another ranking of the magnetic orders.", "The moments on plutonium are the spins alone, without the orbital moment, which opposes the spin and is usually as large or larger. The real moments on plutonium, and their order, may be quite different, or they may vanish.", "r²SCAN puts the filled 5f levels of plutonium too high and the empty ones too low, so the real gap may be much wider than r²SCAN's, as it was by 1.5 to 2 eV in our tests of three dioxides."], "caution": "Some of these results are doubtful; see the notes after them.", "values": {"magnetic_order": "ferromagnetic", "kind_of_order_is_decided_in_this_method": false, "net_moment_μB_per_formula_unit": 4.0, "magnetisation_T": 0.33, "site_moments_μB": {"Pu": 3.88, "Cl1": -0.07, "Cl2": -0.04}, "with_spin_orbit": {"sizes_of_spin_moments_μB": {"Pu": 3.68}, "net_spin_moment_μB_per_formula_unit": 3.85}, "without_it_on_the_same_k_points": {"sizes_of_spin_moments_μB": {"Pu": 3.88}, "net_spin_moment_μB_per_formula_unit": 4.0}, "list_of_orders": [{"order": "parallel spins", "energy_meV_per_magnetic_atom": 0}, {"order": "spins opposed in none of the Pu–Pu pairs at 4.17 Å and half at 5.86 Å", "energy_meV_per_magnetic_atom": 0.4}, {"order": "spins opposed in none of the Pu–Pu pairs at 4.17 Å and all at 5.86 Å", "energy_meV_per_magnetic_atom": 0.5}, {"order": "spins opposed in half of the Pu–Pu pairs at 4.17 Å and none at 5.86 Å", "energy_meV_per_magnetic_atom": 1.2}, {"order": "spins opposed in all of the Pu–Pu pairs at 4.17 Å and all at 5.86 Å", "energy_meV_per_magnetic_atom": 2.0}]}, "structure": {"cell": {"a": 8.68, "b": 7.87, "c": 4.172}, "sites": [["Pu", "2a", 0, 0, 0], ["Cl", "4g", 0.2877, 0, 0], ["Cl", "4j", 0, 0.2142, 0.5]], "relaxed_in": "r²SCAN+rVV10", "starting_structure": "a calculated one from the Open Quantum Materials Database"}, "ground_state": {"method": "r²SCAN+rVV10", "program": "dft", "energy_above_hull_meV_per_atom": 65}, "notes_on_the_results": {"notes": ["By their coarse meshes of k-points, the list's energies can be several meV off.", "The crystal lies 65 meV per atom above another structure of this formula, one built by analogy with a form of ThCl₄, in space group C2/c.", "The magnetic order is undecided, since the lowest states are too close to rank with confidence. One of them has opposed spins and no net moment, and the values are for another.", "This is the lowest state found from 11 collinear starts. The list's distances and energies, per Pu, are from rougher runs with fewer k-points, on the structure relaxed from parallel spins. With the full k-points, and relaxed only where that promised a gain, the best other state lies 0.4 meV per Pu higher. The gap depends on the order: in r²SCAN+rVV10 and on the same k-points, another state, with opposed spins and no net moment, has a gap that is 0.13 eV wider. In the rougher runs, an opposed order at +2.2 meV per Pu has a gap in r²SCAN+rVV10 that is 0.28 eV wider than parallel spins'. The list leaves out further states, from +2.1 up."]}}